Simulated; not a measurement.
{"formula": "PbWO4", "space_group": "P2_1/c", "property": "infrared spectrum", "method": {"name": "r²SCAN, from the harmonic vibrations at Γ and the Born charges", "program": "dft", "known_error": "In our tests of r²SCAN on 200 measured infrared and Raman lines of 41 crystals, half of the frequencies were within 1.6% and nine in ten within 7%, soft ones worst, but no intensity was compared with a measurement."}, "notes": ["By symmetry, the optical modes are 18Ag + 18Bg, seen in Raman spectra alone; and 17Au + 16Bu, seen in infrared spectra alone.", "Only a few kinds of bond are examined in naming a mode's motion, so it may also stretch others.", "The lines are at their harmonic, transverse frequencies. Stability away from Γ wasn't calculated. Intensities are areas, averaged over directions and for a mole of the formula as it's written. A relative one has the largest as 100, and is null where symmetry forbids the line. Brackets give the direction of the field that is absorbed. Only the main shares of the kinetic energy are given.", "The values leave out spin–orbit coupling.", "The remaining notes are on the crystal's structure and ground state.", "In a wide-gap oxide of Ti, V, Nb, Ta, Mo or W, the gap in r²SCAN is typically 0 to 15% below the measured edge of absorption, by our tests.", "With spin–orbit coupling a gap in r²SCAN is usually too narrow, so it needn't be nearer the real one than the gap without."], "values": {"infrared_active_lines": 33, "strongest_line_cm-1": 567, "its_intensity_km_per_mol": 1151, "total_intensity_km_per_mol": 6104, "highest_polar_longitudinal_frequency_cm-1": 902, "lines": [{"frequency_cm-1": 32, "symmetry": "Au (∥ b)", "relative_intensity": 0, "raman_active": false, "kinetic_energy": "Pb 44%, W 43%", "motion": "shifts W₂O₈ groups"}, {"frequency_cm-1": 34, "symmetry": "Bu (⊥ b)", "relative_intensity": 0, "raman_active": false, "kinetic_energy": "W 49%, Pb 38%", "motion": "shifts W₂O₈ groups"}, {"frequency_cm-1": 36, "symmetry": "Ag", "relative_intensity": null, "raman_active": true, "kinetic_energy": "Pb 66%, W 29%"}, {"frequency_cm-1": 36, "symmetry": "Bg", "relative_intensity": null, "raman_active": true, "kinetic_energy": "Pb 68%, W 25%"}, {"frequency_cm-1": 53, "symmetry": "Ag", "relative_intensity": null, "raman_active": true, "kinetic_energy": "Pb 90%"}, {"frequency_cm-1": 60, "symmetry": "Au (∥ b)", "relative_intensity": 0, "raman_active": false, "kinetic_energy": "Pb 85%"}, {"frequency_cm-1": 67, "symmetry": "Bg", "relative_intensity": null, "raman_active": true, "kinetic_energy": "Pb 94%"}, {"frequency_cm-1": 70, "symmetry": "Bu (⊥ b)", "relative_intensity": 7, "raman_active": false, "kinetic_energy": "Pb 66%, W 22%"}, {"frequency_cm-1": 72, "symmetry": "Ag", "relative_intensity": null, "raman_active": true, "kinetic_energy": "Pb 78%"}, {"frequency_cm-1": 73, "symmetry": "Au (∥ b)", "relative_intensity": 1, "raman_active": false, "kinetic_energy": "W 62%, O 26%", "motion": "shifts W₂O₈ groups"}, {"frequency_cm-1": 76, "symmetry": "Au (∥ b)", "relative_intensity": 4, "raman_active": false, "kinetic_energy": "Pb 64%, W 25%"}, {"frequency_cm-1": 85, "symmetry": "Bu (⊥ b)", "relative_intensity": 12, "raman_active": false, "kinetic_energy": "Pb 52%, W 33%, O 15%"}, {"frequency_cm-1": 93, "symmetry": "Bg", "relative_intensity": null, "raman_active": true, "kinetic_energy": "W 43%, Pb 32%, O 24%", "motion": "turns W₂O₈ groups"}, {"frequency_cm-1": 98, "symmetry": "Ag", "relative_intensity": null, "raman_active": true, "kinetic_energy": "Pb 42%, O 33%, W 25%", "motion": "turns W₂O₈ groups"}, {"frequency_cm-1": 101, "symmetry": "Bg", "relative_intensity": null, "raman_active": true, "kinetic_energy": "Pb 90%"}, {"frequency_cm-1": 111, "symmetry": "Bu (⊥ b)", "relative_intensity": 12, "raman_active": false, "kinetic_energy": "Pb 52%, W 29%, O 19%"}, {"frequency_cm-1": 113, "symmetry": "Ag", "relative_intensity": null, "raman_active": true, "kinetic_energy": "W 45%, O 43%"}, {"frequency_cm-1": 115, "symmetry": "Au (∥ b)", "relative_intensity": 0, "raman_active": false, "kinetic_energy": "Pb 44%, W 36%, O 21%"}, {"frequency_cm-1": 123, "symmetry": "Bg", "relative_intensity": null, "raman_active": true, "kinetic_energy": "O 51%, W 40%", "motion": "turns W₂O₈ groups"}, {"frequency_cm-1": 140, "symmetry": "Ag", "relative_intensity": null, "raman_active": true, "kinetic_energy": "O 77%, W 19%"}, {"frequency_cm-1": 145, "symmetry": "Bu (⊥ b)", "relative_intensity": 12, "raman_active": false, "kinetic_energy": "O 99%", "motion": "bends W₂O₈ groups"}, {"frequency_cm-1": 157, "symmetry": "Bg", "relative_intensity": null, "raman_active": true, "kinetic_energy": "O 78%, W 20%", "motion": "bends W₂O₈ groups"}, {"frequency_cm-1": 159, "symmetry": "Au (∥ b)", "relative_intensity": 12, "raman_active": false, "kinetic_energy": "O 93%", "motion": "bends W₂O₈ groups"}, {"frequency_cm-1": 180, "symmetry": "Ag", "relative_intensity": null, "raman_active": true, "kinetic_energy": "W 54%, O 43%", "motion": "bends W₂O₈ groups"}, {"frequency_cm-1": 180, "symmetry": "Bg", "relative_intensity": null, "raman_active": true, "kinetic_energy": "W 52%, O 45%", "motion": "bends W₂O₈ groups"}, {"frequency_cm-1": 195, "symmetry": "Bg", "relative_intensity": null, "raman_active": true, "kinetic_energy": "O 58%, W 41%", "motion": "turns W₂O₈ groups"}, {"frequency_cm-1": 195, "symmetry": "Au (∥ b)", "relative_intensity": 0, "raman_active": false, "kinetic_energy": "O 94%", "motion": "bends W₂O₈ groups"}, {"frequency_cm-1": 200, "symmetry": "Bu (⊥ b)", "relative_intensity": 0, "raman_active": false, "kinetic_energy": "O 96%", "motion": "bends W₂O₈ groups"}, {"frequency_cm-1": 201, "symmetry": "Ag", "relative_intensity": null, "raman_active": true, "kinetic_energy": "O 54%, W 42%", "motion": "turns W₂O₈ groups"}, {"frequency_cm-1": 234, "symmetry": "Au (∥ b)", "relative_intensity": 13, "raman_active": false, "kinetic_energy": "O 92%", "motion": "bends W₂O₈ groups"}, {"frequency_cm-1": 246, "symmetry": "Bu (⊥ b)", "relative_intensity": 5, "raman_active": false, "kinetic_energy": "O 91%", "motion": "bends W₂O₈ groups"}, {"frequency_cm-1": 261, "symmetry": "Ag", "relative_intensity": null, "raman_active": true, "kinetic_energy": "O 79%, W 20%", "motion": "bends W₂O₈ groups"}, {"frequency_cm-1": 263, "symmetry": "Bg", "relative_intensity": null, "raman_active": true, "kinetic_energy": "O 79%, W 20%", "motion": "bends W₂O₈ groups"}, {"frequency_cm-1": 271, "symmetry": "Au (∥ b)", "relative_intensity": 38, "raman_active": false, "kinetic_energy": "O 84%, W 16%", "motion": "bends W₂O₈ groups"}, {"frequency_cm-1": 274, "symmetry": "Bu (⊥ b)", "relative_intensity": 7, "raman_active": false, "kinetic_energy": "O 83%, W 16%", "motion": "bends W₂O₈ groups"}, {"frequency_cm-1": 279, "symmetry": "Ag", "relative_intensity": null, "raman_active": true, "kinetic_energy": "O 92%", "motion": "bends W₂O₈ groups"}, {"frequency_cm-1": 283, "symmetry": "Bg", "relative_intensity": null, "raman_active": true, "kinetic_energy": "O 89%", "motion": "bends W₂O₈ groups"}, {"frequency_cm-1": 300, "symmetry": "Ag", "relative_intensity": null, "raman_active": true, "kinetic_energy": "O 84%, W 15%", "motion": "bends W₂O₈ groups"}, {"frequency_cm-1": 311, "symmetry": "Bg", "relative_intensity": null, "raman_active": true, "kinetic_energy": "O 88%", "motion": "bends W₂O₈ groups"}, {"frequency_cm-1": 351, "symmetry": "Bu (⊥ b)", "relative_intensity": 23, "raman_active": false, "kinetic_energy": "O 89%", "motion": "bends W₂O₈ groups"}, {"frequency_cm-1": 352, "symmetry": "Au (∥ b)", "relative_intensity": 2, "raman_active": false, "kinetic_energy": "O 95%", "motion": "bends W₂O₈ groups"}, {"frequency_cm-1": 364, "symmetry": "Bu (⊥ b)", "relative_intensity": 16, "raman_active": false, "kinetic_energy": "O 88%", "motion": "bends W₂O₈ groups"}, {"frequency_cm-1": 378, "symmetry": "Au (∥ b)", "relative_intensity": 0, "raman_active": false, "kinetic_energy": "O 91%", "motion": "bends W₂O₈ groups"}, {"frequency_cm-1": 390, "symmetry": "Ag", "relative_intensity": null, "raman_active": true, "kinetic_energy": "O 96%", "motion": "bends W₂O₈ groups"}, {"frequency_cm-1": 404, "symmetry": "Bu (⊥ b)", "relative_intensity": 35, "raman_active": false, "kinetic_energy": "O 94%", "motion": "stretches W–O"}, {"frequency_cm-1": 411, "symmetry": "Au (∥ b)", "relative_intensity": 3, "raman_active": false, "kinetic_energy": "O 98%", "motion": "bends W₂O₈ groups"}, {"frequency_cm-1": 422, "symmetry": "Bg", "relative_intensity": null, "raman_active": true, "kinetic_energy": "O 98%", "motion": "bends W₂O₈ groups"}, {"frequency_cm-1": 455, "symmetry": "Bu (⊥ b)", "relative_intensity": 4, "raman_active": false, "kinetic_energy": "O 98%", "motion": "bends W₂O₈ groups"}, {"frequency_cm-1": 469, "symmetry": "Au (∥ b)", "relative_intensity": 0, "raman_active": false, "kinetic_energy": "O 94%", "motion": "stretches W–O"}, {"frequency_cm-1": 481, "symmetry": "Bg", "relative_intensity": null, "raman_active": true, "kinetic_energy": "O 99%", "motion": "bends W₂O₈ groups"}, {"frequency_cm-1": 485, "symmetry": "Ag", "relative_intensity": null, "raman_active": true, "kinetic_energy": "O 99%", "motion": "bends W₂O₈ groups"}, {"frequency_cm-1": 521, "symmetry": "Ag", "relative_intensity": null, "raman_active": true, "kinetic_energy": "O 100%", "motion": "stretches W–O antisymmetrically"}, {"frequency_cm-1": 526, "symmetry": "Bg", "relative_intensity": null, "raman_active": true, "kinetic_energy": "O 100%", "motion": "stretches W–O antisymmetrically"}, {"frequency_cm-1": 567, "symmetry": "Au (∥ b)", "relative_intensity": 100, "raman_active": false, "kinetic_energy": "O 90%", "motion": "stretches W–O"}, {"frequency_cm-1": 569, "symmetry": "Bu (⊥ b)", "relative_intensity": 30, "raman_active": false, "kinetic_energy": "O 91%", "motion": "stretches W–O"}, {"frequency_cm-1": 651, "symmetry": "Ag", "relative_intensity": null, "raman_active": true, "kinetic_energy": "O 97%", "motion": "stretches W–O"}, {"frequency_cm-1": 654, "symmetry": "Bg", "relative_intensity": null, "raman_active": true, "kinetic_energy": "O 97%", "motion": "stretches W–O"}, {"frequency_cm-1": 681, "symmetry": "Ag", "relative_intensity": null, "raman_active": true, "kinetic_energy": "O 95%", "motion": "stretches W–O"}, {"frequency_cm-1": 682, "symmetry": "Bu (⊥ b)", "relative_intensity": 73, "raman_active": false, "kinetic_energy": "O 92%", "motion": "stretches W–O antisymmetrically"}, {"frequency_cm-1": 692, "symmetry": "Bg", "relative_intensity": null, "raman_active": true, "kinetic_energy": "O 95%", "motion": "stretches W–O"}, {"frequency_cm-1": 744, "symmetry": "Au (∥ b)", "relative_intensity": 4, "raman_active": false, "kinetic_energy": "O 89%", "motion": "stretches W–O antisymmetrically"}, {"frequency_cm-1": 749, "symmetry": "Bg", "relative_intensity": null, "raman_active": true, "kinetic_energy": "O 92%", "motion": "stretches W–O antisymmetrically"}, {"frequency_cm-1": 750, "symmetry": "Ag", "relative_intensity": null, "raman_active": true, "kinetic_energy": "O 92%", "motion": "stretches W–O antisymmetrically"}, {"frequency_cm-1": 750, "symmetry": "Au (∥ b)", "relative_intensity": 19, "raman_active": false, "kinetic_energy": "O 93%", "motion": "stretches W–O"}, {"frequency_cm-1": 751, "symmetry": "Bu (⊥ b)", "relative_intensity": 72, "raman_active": false, "kinetic_energy": "O 92%", "motion": "stretches W–O antisymmetrically"}, {"frequency_cm-1": 872, "symmetry": "Bu (⊥ b)", "relative_intensity": 22, "raman_active": false, "kinetic_energy": "O 98%", "motion": "stretches W–O"}, {"frequency_cm-1": 880, "symmetry": "Ag", "relative_intensity": null, "raman_active": true, "kinetic_energy": "O 96%", "motion": "stretches W–O"}, {"frequency_cm-1": 884, "symmetry": "Bg", "relative_intensity": null, "raman_active": true, "kinetic_energy": "O 96%", "motion": "stretches W–O"}, {"frequency_cm-1": 890, "symmetry": "Au (∥ b)", "relative_intensity": 2, "raman_active": false, "kinetic_energy": "O 97%", "motion": "stretches W–O"}]}, "structure": {"cell": {"a": 5.628, "b": 4.973, "c": 13.663, "beta": 107.93}, "sites": [["Pb", "4e", 0.1742, 0.1951, 0.1507], ["W", "4e", 0.3835, 0.2486, 0.4229], ["O", "4e", 0.0889, 0.1135, 0.353], ["O", "4e", 0.2722, 0.5416, 0.4829], ["O", "4e", 0.396, 0.0566, 0.5621], ["O", "4e", 0.4556, 0.1083, 0.814]], "relaxed_in": "r²SCAN", "starting_structure": "a measured one from the Crystallography Open Database"}, "measured": ["The measured highest Raman-active phonon that isn't an LO mode is 870 cm⁻¹, by Raman scattering, on a natural sample (quoted by Yang et al., The Canadian Journal of Mineralogy and Petrology, 2023).", "A measured frequency includes anharmonicity, which a harmonic one leaves out, and a mode that the measurement doesn't see can lie higher."], "ground_state": {"method": "r²SCAN", "program": "dft", "energy_above_hull_meV_per_atom": 0, "magnetic_order": "none"}, "notes_on_the_results": {"notes": ["The Born charges, as means over directions and each element's atoms, are 3.61 for Pb, 5.90 for W and −2.38 for O. A line's dipole needn't follow from the mean Born charges, since their principal values run from −4.23 to −0.71 for O."]}, "run_times": {"this_property": ["r²SCAN DFPT Γ-point phonons, permittivity and Born charges with their ground state (24 atoms, 24 k-points, further k-points of its own for the field's response): 1.9 min on 4 vCPUs (AMD EPYC 9R45)."]}}